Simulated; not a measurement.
{"formula": "Ti2ON2", "space_group": "P1", "property": "band gap under pressure", "method": {"name": "r²SCAN, from cells of slightly less and more volume with the shape and atoms relaxed, at 0 K", "program": "dft", "known_error": "In our tests of r²SCAN on nine mostly stiff crystals without moments, the gap's dE/d ln V was on average 1.0 eV from the measured one and its dE/dP 7 meV per GPa, though a soft crystal's error per GPa can be many times that."}, "notes": ["The remaining notes are on the crystal's structure and ground state.", "The gap in r²SCAN is typically 20 to 30% too narrow, by our tests."], "caution": "Some of these results are doubtful; see the notes after them.", "structure": {"cell": {"a": 8.136, "b": 8.163, "c": 8.177, "alpha": 109.53, "beta": 109.42, "gamma": 109.27}, "sites": [["Ti", "1a", 0, 0, 0], ["Ti", "1a", 0.007, 0.4925, 0.5024], ["Ti", "1a", 0.0463, 0.6968, 0.242], ["Ti", "1a", 0.2189, 0.1702, 0.4542], ["Ti", "1a", 0.2597, 0.466, 0.221], ["Ti", "1a", 0.2698, 0.9573, 0.7089], ["Ti", "1a", 0.3009, 0.7449, 0.9567], ["Ti", "1a", 0.4666, 0.2081, 0.17], ["Ti", "1a", 0.4909, 0.9091, 0.4094], ["Ti", "1a", 0.5158, 0.423, 0.9139], ["Ti", "1a", 0.546, 0.708, 0.7505], ["Ti", "1a", 0.7171, 0.6672, 0.4666], ["Ti", "1a", 0.7436, 0.9575, 0.1993], ["Ti", "1a", 0.7565, 0.4658, 0.7055], ["Ti", "1a", 0.7944, 0.2534, 0.963], ["Ti", "1a", 0.9708, 0.2167, 0.6641], ["O", "1a", 0.0277, 0.2174, 0.9294], ["O", "1a", 0.2052, 0.9497, 0.9302], ["O", "1a", 0.21, 0.1893, 0.7183], ["O", "1a", 0.4886, 0.4653, 0.1659], ["O", "1a", 0.7127, 0.1809, 0.669], ["O", "1a", 0.7646, 0.9161, 0.4425], ["O", "1a", 0.9794, 0.735, 0.4732], ["O", "1a", 0.9811, 0.906, 0.1947], ["N", "1a", 0.0197, 0.4465, 0.2456], ["N", "1a", 0.0319, 0.4908, 0.7577], ["N", "1a", 0.2434, 0.6803, 0.1578], ["N", "1a", 0.2626, 0.2266, 0.2521], ["N", "1a", 0.2941, 0.7255, 0.6981], ["N", "1a", 0.3057, 0.9678, 0.4843], ["N", "1a", 0.481, 0.6894, 0.4786], ["N", "1a", 0.48, 0.415, 0.6592], ["N", "1a", 0.5209, 0.6822, 0.9855], ["N", "1a", 0.5281, 0.1813, 0.9391], ["N", "1a", 0.5294, 0.0067, 0.2157], ["N", "1a", 0.7147, 0.4118, 0.433], ["N", "1a", 0.7501, 0.9978, 0.9768], ["N", "1a", 0.7953, 0.5084, 0.9831], ["N", "1a", 0.8106, 0.7343, 0.7482], ["N", "1a", 0.9922, 0.2293, 0.4345]], "relaxed_in": "r²SCAN", "starting_structure": "a calculated one from the Materials Project"}, "values": {"gap_slope_with_pressure_meV_per_GPa": -4.1, "gap_slope_with_log_volume_eV": 0.94, "least_direct_gap_slope_with_log_volume_eV": 0.94, "hydrostatic_bulk_modulus_GPa": 231}, "ground_state": {"method": "r²SCAN", "program": "dft", "energy_above_hull_meV_per_atom": 59, "band_gap_eV": 1.34, "magnetic_order": "none"}, "notes_on_the_results": {"notes": ["With 2% less and more volume (steps of 0.02 in ln V), and the shape and atoms relaxed, the pressure changes by +4.85 and −4.40 GPa, which is a bulk modulus of 231 GPa. Each 1% of volume changes a by 0.31%, b by 0.33% and c by 0.35%, and the angles too.", "The r²SCAN gap changes by −17 meV when squeezed and by +20 meV when stretched, so dE/d ln V is 0.94 eV and dE/dP is −4.1 meV per GPa.", "The gap stays direct, so the least direct gap has nearly the same slope.", "A slope of under 1 eV in the volume is within the method's error, so even its sign is unsure."]}, "run_times": {"this_property": ["r²SCAN relaxation in a fixed cell, 9 runs (40 atoms, 96 k-points): from 82 s (3 steps) to 7.0 min (4 steps) on 16 vCPUs, summing to 24 min.", "r²SCAN single point with band energies, 3 runs (40 atoms, 3×3×3 k-mesh, bands at 52 k-points): 28 to 33 s each on 16 vCPUs (AMD EPYC), summing to 91 s.", "Together these used 6.7 vCPU-hours."]}}